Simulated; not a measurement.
{"formula": "SrAs2O4", "space_group": "C2/m", "property": "one free layer's structure and bands, and the energy to peel it off the crystal", "method": {"name": "r²SCAN+rVV10, with HSE06 for the gap that is marked so", "program": "dft", "known_error": "In our tests its exfoliation energies lay within the wide scatter of measurements for three crystals and 35% under the one measurement for a fourth, the gaps of 11 monolayers were on average a fifth narrower than tunnelling spectra give on a substrate (which itself narrows them), and the ionisation energies of three dichalcogenides were within 0.15 eV of the usual values on a substrate, so that with the narrow gaps their affinities came out 0.4 to 0.6 eV too large, while wide-gap BN's ionisation energy was 1.5 eV too small. Those tests were all without HSE06."}, "notes": ["Here k is in the reciprocal vectors of the layer's cell.", "The layer's values leave out spin–orbit coupling.", "The layer was relaxed with about 14 Å of vacuum between its images, keeping its symmetry, and wasn't tested for distortions or unstable vibrations. Its cell is converged to about 0.3% by its stress, with any steps made between relaxations in fixed cells.", "The space group and the ground state are the bulk crystal's, as are the sizes of the errors in the later notes, though their warnings about the method hold for the layer too.", "The remaining notes are on the crystal's structure and ground state.", "The gap in r²SCAN+rVV10 is typically 20 to 30% too narrow, by our tests."], "caution": "Some of these results are doubtful; see the notes after them.", "values": {"exfoliation_energy_meV_per_Å2": 14.0, "exfoliation_energy_meV_per_atom": 27, "exfoliation_energy_from_a_better_stacking_meV_per_Å2": 14.5, "layer_band_gap_eV": 4.21, "layer_gap_is_direct": null, "layer_least_direct_gap_eV": 4.25, "layer_least_direct_gap_at": "a point near k = (0.35, 0.49)", "layer_band_gap_hse06_eV": 5.06, "layer_ionisation_energy_eV": 6.05, "layer_electron_affinity_eV": 1.84, "layer_magnetic_order": "none", "layer_thickness_between_outermost_nuclei_Å": 5.61, "layer_strain_when_freed_percent": {"least": 0.1, "greatest": 0.2}, "layer_spacing_in_the_crystal_Å": 8.91, "shortest_contact_between_layers_Å": 3.51}, "structure": {"free_layer": {"layer_group_in_its_standard_setting": "p2_1/m11", "cell": {"a": 4.126, "b": 6.505, "gamma": 90.0}, "columns": ["element", "x", "y", "height_Å"], "atoms": [["Sr", 0.25, 0.7507, -0.062], ["Sr", 0.75, 0.2493, 0.062], ["As", 0.75, 0.9709, -2.806], ["As", 0.25, 0.3262, -2.785], ["As", 0.75, 0.6738, 2.785], ["As", 0.25, 0.0291, 2.806], ["O", 0.25, 0.0468, -2.65], ["O", 0.75, 0.2495, -2.624], ["O", 0.75, 0.896, -1.149], ["O", 0.25, 0.407, -1.139], ["O", 0.75, 0.593, 1.139], ["O", 0.25, 0.104, 1.149], ["O", 0.25, 0.7505, 2.624], ["O", 0.75, 0.9532, 2.65]], "relaxed_in": "r²SCAN+rVV10"}, "bulk_crystal": {"cell": {"a": 17.894, "b": 4.121, "c": 6.495, "beta": 94.86}, "sites": [["Sr", "4i", 0.2469, 0, 0.249], ["As", "4i", 0.093, 0, 0.7891], ["As", "4i", 0.4069, 0, 0.5669], ["O", "4i", 0.1007, 0, 0.5106], ["O", "4i", 0.1853, 0, 0.8927], ["O", "4i", 0.3139, 0, 0.6198], ["O", "4i", 0.3963, 0, 0.2854]], "relaxed_in": "r²SCAN+rVV10", "starting_structure": "a guess, made by putting other elements into another crystal's structure, and relaxing or resizing it with learned potentials"}}, "ground_state": {"method": "r²SCAN+rVV10", "program": "dft", "energy_above_hull_meV_per_atom": 65, "magnetic_order": "none"}, "notes_on_the_results": {"notes": ["By an estimate from runs of rigid layers, the crystal would gain 0.5 meV/Å² by sliding its layers to another stacking.", "The layer's gap comes out indirect, with its valence top at a point near k = (0.32, 0.48) and its conduction bottom at a point near k = (0.38, 0.5), but by under 0.1 eV, too little for the method to settle.", "In HSE06, by the DFT code, at the same positions and without spin–orbit coupling, the layer's gap is 5.06 eV, direct or nearly so. The crystal's gap in HSE06 is 4.94 eV.", "The shortest contact between the crystal's layers is As–As, which may be partly a chemical bond, unlike those in the van der Waals crystals of our tests.", "The remaining notes are on the crystal's structure and ground state.", "Another structure of this formula, one built by analogy with a form of SrBi₂O₄, in space group C2, lies 52 meV per atom below the crystal."]}, "run_times": {"this_property": ["r²SCAN+rVV10 single point, 11 runs (14 atoms): from 12 s to 18 s (both of those: 72 k-points) on 4 vCPUs (AMD EPYC), summing to 2.9 min.", "r²SCAN+rVV10 single point, 44 runs (14 atoms, 72 k-points): 5 to 12 s each on 16 vCPUs, summing to 5.7 min.", "r²SCAN+rVV10 relaxation in a fixed cell, 4 runs (14 atoms, 24 k-points, cell with vacuum): from 9 s (6 steps) to 17 s (5 steps) on 16 vCPUs (AMD EPYC), summing to 49 s.", "r²SCAN+rVV10 single point with band energies, 3 runs (14 atoms, 24 k-points, cell with vacuum): from 13 s (bands at 52 k-points) to 23 s (bands at 68 k-points) on 16 vCPUs (AMD EPYC), summing to 49 s.", "HSE06 single point with band energies, 2 runs (14 atoms): 17 s (25 k-points, bands at 5 k-points) and 29 s (15 k-points, bands at 7 k-points, cell with vacuum) on 16 vCPUs (AMD EPYC).", "Together these used 2.3 vCPU-hours."]}}